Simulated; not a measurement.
{"material": "amorphous SiO₂/largely crystalline HfO₂ with an oxide layer of 75% Nb and 25% Be", "family": "dipole layers between amorphous silica and largely crystalline hafnia", "design": {"dopant": "Nb", "codopant": "Be", "share": 25}, "added_cations_1e14_per_cm2": {"Be": 1.81, "Nb": 5.44}, "method": "Learned potentials made this structure. NEP89 quenched the two films, and PET-MAD relaxed them, and then, with every mass set to 25 u, melted the middle of the stack at 5000 K, held it at 3200 K for 4.5 ps, cooled it to 1400 K in 9 ps and then to 100 K, and relaxed it. r²SCAN at 500 eV (PAW, Γ point, dipole correction) then relaxed it for up to 12 steps, towards 0.12 eV/Å. Atoms tagged 0 stayed where the potentials put them, and those tagged 2 moved as one body. The undoped stacks' and crystalline oxides' values were calculated beforehand in the DFT code, with the same PAW files. A threshold shift is the vacuum step of a blank, which is the same stack with a layer of HfO₂, less this stack's.", "check_against_measurements": "This method missed its check: for six elements, differences between mean shifts were 0.32 V off, where 0.25 was allowed and predicting no change gives 0.44. That supports a large change's direction, and not its size. The other quantities are unchecked. No measured shift was compared for Be. No measured shift was compared for Nb.", "limits": "There is no silicon channel, gate metal or fixed charge, and the layer was put at the interface by hand. The potentials have no explicit long-range electrostatics. PET-MAD's energies favour large dipoles more than r²SCAN's do, so it probably exaggerates differences between layers. The slab's free faces can set its gap. The melt's height is fixed by an assumed volume for each oxide, which the added thickness mostly repeats.", "note": "This is one small glass. Its step scatters from glass to glass by 0.6 to 1.2 V, depending on the layer, so only the mean of many is a prediction. A state's shares are as the DFT code divides it among the atoms, and another division would give other shares.", "zero_of_the_shifts": "The blank only adds HfO₂ to HfO₂, which should shift nothing, yet its vacuum step lies 0.26 ± 0.05 V from that of the stack with no layer, for an unknown cause. So the zero of these shifts is unsure by about that much, and those from the blank were mostly more negative than the measured ones. This layer's mean shift is negative from the blank and positive from the stack with no layer, so the calculation doesn't show which way it moves a threshold.", "threshold_shift_of_all_cells_V": {"mean": -0.161, "standard_error": 0.064, "cells": 128, "mean_from_the_stack_with_no_layer": 0.104}, "r2SCAN": {"vacuum_step_hafnia_less_silica_eV": -1.773, "slab_gap_eV": 3.748, "highest_filled_state_shares": {"Si": 0.02, "O": 0.94, "Hf": 0.0, "Nb": 0.02, "Be": 0.02}, "lowest_empty_state_shares": {"Si": 0.01, "O": 0.34, "Hf": 0.08, "Nb": 0.57, "Be": 0.0}, "threshold_shift_V": -0.159, "largest_force_left_eV_per_angstrom": 0.084, "dopants": {"Be": {"effective_coordination_number": 2.93, "oxygen_bond_angstrom": 1.547, "share_of_its_oxygens_on_Si": 0.5, "share_of_its_oxygens_on_Hf": 0.5}, "Nb": {"effective_coordination_number": 4.48, "oxygen_bond_angstrom": 1.908, "share_of_its_oxygens_on_Si": 0.54, "share_of_its_oxygens_on_Hf": 0.42}}, "Si_O_Si_bridges": 38, "oxygens_on_one_Si": 21, "O_O_bonds": 0}, "structure_from_the_learned_potentials": {"cell_angstrom": [10.5, 10.5, 29.0], "elements": "Si O O O O Si Si O O O Si O Si O O Si Si O Si Si O O O O O O O Si O O Si O O O O O O O Si O Si Si O O Si O Si O O O O Si O O O O Si O O O Si O O Si O O Si O O Si Si Si O Hf Hf O O O O O O O O Hf O Hf O O O O O Hf O Hf O Hf O O O O O Hf Hf O O Hf Hf O O O O O Hf Hf O O O O Hf Hf O O O O Hf Hf O O O O Hf Hf O O Hf Hf O Hf Hf O O O Hf O Nb O O O Nb O Be Nb O Nb O O O O O O O O Nb O O O Be O Nb", "tags": "0000010110110111001010101011001011000011011001010110110111100001101001002212221211111122212121211221211122121112221111221221121112222221122122111111111111111111111111111", "positions_angstrom": [[2.89, 8.423, 5.685], [7.888, 6.806, 6.033], [8.286, 2.009, 7.011], [9.665, 8.575, 5.537], [4.387, 8.602, 5.109], [1.463, 0.317, 14.145], [6.776, 9.222, 8.566], [4.27, 4.038, 9.049], [0.972, 3.941, 12.536], [8.072, 8.752, 7.702], [6.284, 1.227, 13.389], [9.632, 4.207, 10.424], [1.938, 3.24, 6.752], [8.501, 1.931, 10.342], [3.716, 3.562, 18.081], [9.06, 5.6, 9.817], [1.843, 8.073, 8.226], [3.144, 2.26, 6.272], [3.033, 4.397, 16.805], [1.388, 6.0, 6.226], [5.665, 2.453, 10.517], [4.971, 0.527, 5.519], [1.929, 6.855, 12.234], [1.742, 9.541, 5.327], [7.498, 3.46, 12.068], [8.966, 5.626, 8.221], [7.524, 5.776, 10.277], [4.814, 5.982, 15.229], [0.643, 9.047, 7.684], [0.4, 2.81, 6.447], [9.957, 1.119, 10.063], [2.182, 4.626, 5.989], [6.44, 8.125, 9.718], [5.231, 6.678, 16.622], [7.006, 9.18, 5.274], [5.868, 2.868, 5.964], [1.496, 6.551, 7.758], [10.315, 5.756, 5.929], [2.733, 6.94, 10.831], [6.903, 0.113, 9.388], [8.16, 8.385, 6.108], [5.931, 3.453, 11.824], [0.081, 7.008, 13.749], [10.125, 0.452, 6.057], [8.85, 5.644, 6.598], [9.213, 10.239, 10.572], [0.329, 9.528, 6.147], [2.129, 8.078, 9.803], [4.987, 1.571, 8.023], [1.615, 0.658, 15.729], [9.034, 5.344, 12.827], [9.874, 1.693, 7.029], [7.582, 1.82, 14.232], [6.948, 0.429, 12.103], [2.157, 7.042, 5.249], [7.033, 7.298, 12.62], [7.725, 0.477, 10.708], [2.71, 2.951, 10.879], [4.069, 4.577, 15.62], [5.635, 9.435, 7.439], [4.702, 1.822, 6.43], [6.578, 3.609, 8.325], [3.113, 8.473, 7.302], [1.578, 2.536, 11.974], [5.597, 0.159, 14.39], [1.97, 3.516, 8.336], [2.782, 4.012, 9.641], [10.328, 1.296, 8.513], [8.047, 4.34, 6.133], [5.347, 2.843, 9.003], [7.188, 3.207, 6.855], [5.518, 9.542, 5.826], [3.45, 2.192, 22.063], [10.45, 0.722, 23.456], [1.534, 7.466, 18.329], [6.946, 2.192, 22.068], [5.195, 4.68, 23.833], [5.201, 7.121, 23.884], [5.321, 8.763, 20.19], [5.202, 9.929, 23.829], [1.678, 3.687, 20.29], [0.531, 1.644, 11.094], [9.052, 4.793, 15.483], [3.548, 9.886, 19.724], [2.031, 1.516, 13.17], [8.001, 6.254, 14.273], [10.447, 4.72, 21.876], [10.444, 7.443, 22.071], [10.455, 9.971, 21.872], [8.56, 3.626, 20.196], [1.702, 9.926, 23.827], [5.407, 7.573, 18.317], [3.447, 4.721, 21.877], [3.304, 4.863, 19.721], [10.448, 2.195, 22.07], [6.839, 4.785, 19.757], [7.883, 10.044, 15.744], [3.448, 7.441, 22.073], [8.696, 4.68, 23.832], [7.0, 0.934, 17.974], [6.952, 7.439, 22.065], [1.48, 1.648, 17.401], [8.672, 7.611, 17.705], [7.081, 8.834, 18.139], [1.702, 1.868, 23.88], [3.451, 0.722, 23.454], [5.281, 2.228, 18.484], [8.694, 7.124, 23.891], [1.563, 6.166, 19.988], [8.58, 0.847, 20.007], [9.486, 1.774, 16.5], [3.454, 9.966, 21.873], [6.948, 5.973, 23.46], [8.696, 3.31, 22.358], [5.129, 3.532, 20.215], [2.91, 0.851, 18.512], [5.201, 0.736, 19.828], [10.306, 3.557, 17.977], [6.947, 0.724, 23.459], [8.698, 8.56, 22.356], [6.18, 5.595, 14.486], [1.696, 4.676, 23.832], [8.702, 9.932, 23.824], [5.022, 5.982, 19.563], [8.78, 2.34, 18.594], [1.697, 8.557, 22.356], [1.374, 5.582, 15.394], [10.344, 8.731, 18.219], [7.442, 6.344, 18.673], [5.196, 1.873, 23.886], [5.197, 3.312, 22.358], [5.201, 8.558, 22.357], [1.692, 7.118, 23.886], [6.948, 9.969, 21.875], [10.443, 5.972, 23.461], [6.977, 10.118, 19.738], [0.112, 1.077, 18.704], [1.699, 3.31, 22.356], [3.445, 5.971, 23.463], [1.619, 9.087, 20.137], [8.696, 1.872, 23.885], [6.949, 4.717, 21.877], [10.229, 9.98, 19.824], [8.636, 8.773, 20.248], [5.955, 0.088, 16.304], [3.69, 6.879, 14.447], [5.323, 2.465, 13.004], [4.962, 1.626, 16.59], [0.19, 5.716, 12.199], [10.088, 6.625, 10.587], [0.746, 4.936, 20.479], [6.148, 6.754, 11.127], [2.614, 5.651, 17.776], [0.058, 4.791, 16.478], [10.318, 6.27, 17.663], [6.927, 3.436, 18.254], [8.335, 7.416, 15.833], [10.318, 0.317, 13.898], [1.7, 7.97, 16.293], [5.372, 4.953, 11.638], [4.889, 9.377, 17.04], [2.374, 5.472, 10.177], [1.842, 7.46, 14.537], [3.412, 8.157, 18.629], [1.974, 9.31, 13.875], [1.788, 3.413, 16.434], [8.536, 3.342, 11.034], [4.279, 7.264, 11.055], [8.939, 0.85, 15.059]]}, "structure_after_r2SCAN": {"cell_angstrom": [10.5, 10.5, 29.0], "elements": "Si O O O O Si Si O O O Si O Si O O Si Si O Si Si O O O O O O O Si O O Si O O O O O O O Si O Si Si O O Si O Si O O O O Si O O O O Si O O O Si O O Si O O Si O O Si Si Si O Hf Hf O O O O O O O O Hf O Hf O O O O O Hf O Hf O Hf O O O O O Hf Hf O O Hf Hf O O O O O Hf Hf O O O O Hf Hf O O O O Hf Hf O O O O Hf Hf O O Hf Hf O Hf Hf O O O Hf O Nb O O O Nb O Be Nb O Nb O O O O O O O O Nb O O O Be O Nb", "tags": "0000010110110111001010101011001011000011011001010110110111100001101001002212221211111122212121211221211122121112221111221221121112222221122122111111111111111111111111111", "positions_angstrom": [[2.89, 8.423, 5.685], [7.888, 6.806, 6.033], [8.286, 2.009, 7.011], [9.665, 8.575, 5.537], [4.387, 8.602, 5.109], [1.359, 0.528, 14.108], [6.776, 9.222, 8.566], [4.27, 4.069, 9.025], [0.904, 4.047, 12.53], [8.072, 8.752, 7.702], [6.247, 1.254, 13.396], [9.604, 4.283, 10.472], [1.938, 3.24, 6.752], [8.482, 1.982, 10.328], [3.355, 3.887, 17.863], [9.006, 5.646, 9.81], [1.843, 8.073, 8.226], [3.144, 2.26, 6.272], [2.6, 4.903, 16.517], [1.388, 6.0, 6.226], [5.641, 2.464, 10.503], [4.971, 0.527, 5.519], [1.805, 6.954, 12.188], [1.742, 9.541, 5.327], [7.451, 3.498, 12.067], [8.966, 5.626, 8.221], [7.465, 5.762, 10.253], [4.666, 6.254, 15.144], [0.643, 9.047, 7.684], [0.4, 2.81, 6.447], [9.953, 1.178, 10.068], [2.182, 4.626, 5.989], [6.382, 8.104, 9.667], [5.047, 7.127, 16.45], [7.006, 9.18, 5.274], [5.868, 2.868, 5.964], [1.496, 6.551, 7.758], [10.315, 5.756, 5.929], [2.671, 6.984, 10.822], [6.925, 0.091, 9.416], [8.16, 8.385, 6.108], [5.883, 3.465, 11.813], [0.02, 7.063, 13.79], [10.125, 0.452, 6.057], [8.85, 5.644, 6.598], [9.235, 10.302, 10.615], [0.329, 9.528, 6.147], [2.108, 8.128, 9.796], [4.987, 1.571, 8.023], [1.512, 0.883, 15.694], [8.926, 5.505, 12.777], [9.874, 1.693, 7.029], [7.478, 1.966, 14.243], [6.962, 0.475, 12.125], [2.157, 7.042, 5.249], [6.941, 7.443, 12.504], [7.734, 0.512, 10.725], [2.702, 3.049, 10.888], [3.916, 4.883, 15.594], [5.635, 9.435, 7.439], [4.702, 1.822, 6.43], [6.578, 3.609, 8.325], [3.113, 8.473, 7.302], [1.547, 2.665, 11.957], [5.651, 0.163, 14.437], [1.97, 3.516, 8.336], [2.782, 4.064, 9.619], [10.328, 1.296, 8.513], [8.047, 4.34, 6.133], [5.335, 2.858, 8.991], [7.188, 3.207, 6.855], [5.518, 9.542, 5.826], [3.232, 2.616, 21.892], [10.231, 1.146, 23.285], [1.313, 7.871, 18.22], [6.727, 2.616, 21.896], [4.976, 5.103, 23.662], [4.982, 7.544, 23.713], [5.169, 9.147, 20.038], [4.983, 10.353, 23.658], [1.444, 4.077, 20.116], [0.516, 1.755, 11.079], [8.821, 5.046, 15.384], [3.428, 10.238, 19.523], [2.025, 1.687, 13.166], [7.821, 6.475, 14.163], [10.228, 5.144, 21.705], [10.226, 7.867, 21.9], [10.236, 10.395, 21.701], [8.289, 4.026, 20.064], [1.484, 10.35, 23.656], [5.202, 7.94, 18.193], [3.229, 5.144, 21.706], [3.069, 5.202, 19.512], [10.229, 2.618, 21.899], [6.607, 5.205, 19.565], [7.997, 10.383, 15.93], [3.23, 7.865, 21.902], [8.477, 5.103, 23.66], [6.872, 1.354, 17.905], [6.734, 7.863, 21.893], [1.438, 1.975, 17.307], [8.463, 8.088, 17.466], [6.842, 9.295, 17.902], [1.484, 2.292, 23.708], [3.232, 1.146, 23.283], [4.968, 2.616, 18.323], [8.475, 7.548, 23.72], [1.257, 6.57, 19.829], [8.426, 1.275, 19.878], [9.416, 2.331, 16.436], [3.236, 10.39, 21.701], [6.73, 6.397, 23.289], [8.478, 3.733, 22.187], [4.876, 3.927, 20.028], [2.903, 1.301, 18.402], [5.048, 1.153, 19.721], [9.873, 4.249, 18.017], [6.728, 1.148, 23.287], [8.479, 8.983, 22.184], [6.026, 5.806, 14.432], [1.477, 5.1, 23.661], [8.483, 10.356, 23.652], [4.817, 6.345, 19.397], [8.522, 2.762, 18.475], [1.479, 8.981, 22.184], [1.467, 5.781, 15.465], [10.132, 9.196, 18.034], [7.255, 6.805, 18.514], [4.977, 2.296, 23.715], [4.978, 3.735, 22.187], [4.982, 8.981, 22.186], [1.473, 7.542, 23.714], [6.73, 10.393, 21.704], [10.225, 6.396, 23.29], [6.801, 10.543, 19.604], [0.016, 1.575, 18.595], [1.48, 3.734, 22.185], [3.226, 6.395, 23.292], [1.435, 9.542, 19.941], [8.477, 2.296, 23.714], [6.731, 5.141, 21.705], [10.05, 10.429, 19.649], [8.435, 9.209, 20.062], [5.9, 0.312, 16.377], [3.574, 7.12, 14.291], [5.259, 2.457, 12.971], [4.964, 1.895, 16.408], [0.094, 5.798, 12.169], [10.018, 6.707, 10.55], [0.485, 5.317, 20.281], [6.071, 6.767, 11.065], [2.398, 6.046, 17.704], [-0.229, 5.136, 16.436], [10.111, 6.777, 17.373], [6.657, 3.84, 18.097], [8.084, 7.755, 15.618], [10.224, 0.619, 13.866], [1.578, 8.288, 16.171], [5.319, 4.963, 11.625], [4.599, 9.913, 17.298], [2.36, 5.525, 10.144], [1.743, 7.693, 14.451], [3.203, 8.432, 18.57], [1.829, 9.526, 13.767], [1.392, 3.739, 16.41], [8.497, 3.393, 11.04], [4.212, 7.292, 11.082], [8.919, 1.2, 15.102]]}, "run_times": ["melt and quench of 2 cells with the learned potential PET-MAD, 64 runs (169 atoms): 3,645 to 6,798 s each on 4 vCPUs (AMD EPYC).", "r²SCAN relaxation, 128 runs (169 atoms): 113 to 1,267 s each on 16 vCPUs (AMD EPYC, Intel Xeon).", "HSE06 single point, 4 runs (169 atoms): 490 to 841 s each on 16 vCPUs (AMD EPYC, Intel Xeon)."]}